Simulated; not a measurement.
{"series": "Core levels after adsorption of H2O on bare oxides", "what_changes": "the oxide", "about": "These values are gathered from the members' own records, and the series may have further members that aren't given here. A pair of members is compared in the methods that have both. The methods disagree on it if two put it in opposite orders, each by more than any stated margin, and it's otherwise too close to tell if one is within that margin. Signs are counted likewise. A percentage is null where the mean size is within the margin. Agreement between methods doesn't show that they're right.", "quantities": [{"quantity": "O 1s binding energy from the clean face's vacuum level, in eV", "methods_and_checks": ["Plane-wave PAW DFT in VASP 6.6.1, as the difference of total energies with and without a core hole, corrected on a surface for the hole's periodic images. Each functional takes the same structure, which r²SCAN+rVV10 in our DFT code relaxed, mostly from a learned potential's proposal. Each element's binding energies are tied to one measured line, so the functionals' agreement on their size shows little, and it's their changes between members that test them. The runs have a frozen core, and on our test molecules r²SCAN's 2p shifts of Al, Si, P and S were on average 6 to 7% larger than all-electron PySCF's, by up to 0.6 eV, and some metals' were off by as large a share or more. A small shift whose initial- and final-state parts nearly cancel can be off by a larger one. A member with unlike atoms of an element gives the sort that its note names. Unless the quantity names an element, that atom can be of another element from one member to the next, as the one that binds comes first. Outside metals each face has its own zero, its vacuum level, so a change of binding energy between faces includes that of their potentials, and spectra wouldn't show it as it stands. Members can differ in their site and coverage, and their own records have the known errors."], "members": [{"member": "bare MgO(100)", "note": "1s of O in H2O, bonded to 2 H, and to Mg of the surface", "r²SCAN": 537.91, "HSE06": 537.89, "PBEsol": 537.83}, {"member": "bare α-Al₂O₃(0001)", "note": "1s of O in H2O, bonded to 2 H, and to Al of the surface", "r²SCAN": 541.04, "HSE06": 541.05, "PBEsol": 540.9}, {"member": "bare anatase TiO₂(101)", "note": "1s of O in H2O, bonded to 2 H, and to Ti of the surface", "r²SCAN": 539.38, "HSE06": 539.45, "PBEsol": 539.23}, {"member": "bare monoclinic ZrO₂(-111)", "note": "1s of O in H2O, bonded to 2 H, and to Zr of the surface; its sort is unchecked against measurements", "r²SCAN": 538.2, "HSE06": 538.21, "PBEsol": 538.16}, {"member": "bare monoclinic HfO₂(-111)", "note": "1s of O in H2O, bonded to 2 H, and to Hf of the surface; its sort is unchecked against measurements", "r²SCAN": 538.21, "HSE06": 538.2, "PBEsol": 538.17}], "agreement": {"margin": 0.1, "all methods": {"on_each_member's_sign": {"agree": 5, "disagree": 0}, "on_each_pair's_order": {"agree": 9, "disagree": 0, "too_close_to_tell": 1}}, "HSE06 against r²SCAN": {"on_each_member's_sign": {"agree": 5, "disagree": 0}, "on_each_pair's_order": {"agree": 9, "disagree": 0, "too_close_to_tell": 1}, "mean_difference": 0.012, "mean_absolute_difference_as_percent_of_the_mean_size": 0.0, "mean_absolute_difference_in_changes_between_members_as_percent_of_their_mean_size": 2.7}, "PBEsol against r²SCAN": {"on_each_member's_sign": {"agree": 5, "disagree": 0}, "on_each_pair's_order": {"agree": 9, "disagree": 0, "too_close_to_tell": 1}, "mean_difference": -0.09, "mean_absolute_difference_as_percent_of_the_mean_size": 0.0, "mean_absolute_difference_in_changes_between_members_as_percent_of_their_mean_size": 4.3}}}, {"quantity": "shift from free H2O's O bonded to 2 H, in eV", "methods_and_checks": ["Plane-wave PAW DFT in VASP 6.6.1, as the difference of total energies with and without a core hole, corrected on a surface for the hole's periodic images. Each functional takes the same structure, which r²SCAN+rVV10 in our DFT code relaxed, mostly from a learned potential's proposal. Each element's binding energies are tied to one measured line, so the functionals' agreement on their size shows little, and it's their changes between members that test them. The runs have a frozen core, and on our test molecules r²SCAN's 2p shifts of Al, Si, P and S were on average 6 to 7% larger than all-electron PySCF's, by up to 0.6 eV, and some metals' were off by as large a share or more. A small shift whose initial- and final-state parts nearly cancel can be off by a larger one. A member with unlike atoms of an element gives the sort that its note names. Unless the quantity names an element, that atom can be of another element from one member to the next, as the one that binds comes first. Outside metals each face has its own zero, its vacuum level, so a change of binding energy between faces includes that of their potentials, and spectra wouldn't show it as it stands. Members can differ in their site and coverage, and their own records have the known errors."], "members": [{"member": "bare MgO(100)", "note": "1s of O in H2O, bonded to 2 H, and to Mg of the surface; counted from free H2O's O bonded to 2 H", "r²SCAN": -1.99, "HSE06": -2.01, "PBEsol": -2.07}, {"member": "bare α-Al₂O₃(0001)", "note": "1s of O in H2O, bonded to 2 H, and to Al of the surface; counted from free H2O's O bonded to 2 H", "r²SCAN": 1.14, "HSE06": 1.15, "PBEsol": 1.0}, {"member": "bare anatase TiO₂(101)", "note": "1s of O in H2O, bonded to 2 H, and to Ti of the surface; counted from free H2O's O bonded to 2 H", "r²SCAN": -0.52, "HSE06": -0.45, "PBEsol": -0.67}, {"member": "bare monoclinic ZrO₂(-111)", "note": "1s of O in H2O, bonded to 2 H, and to Zr of the surface; counted from free H2O's O bonded to 2 H; its sort is unchecked against measurements", "r²SCAN": -1.7, "HSE06": -1.69, "PBEsol": -1.74}, {"member": "bare monoclinic HfO₂(-111)", "note": "1s of O in H2O, bonded to 2 H, and to Hf of the surface; counted from free H2O's O bonded to 2 H; its sort is unchecked against measurements", "r²SCAN": -1.69, "HSE06": -1.7, "PBEsol": -1.73}], "agreement": {"margin": 0.1, "all methods": {"on_each_member's_sign": {"agree": 5, "disagree": 0}, "on_each_pair's_order": {"agree": 9, "disagree": 0, "too_close_to_tell": 1}}, "HSE06 against r²SCAN": {"on_each_member's_sign": {"agree": 5, "disagree": 0}, "on_each_pair's_order": {"agree": 9, "disagree": 0, "too_close_to_tell": 1}, "mean_difference": 0.012, "mean_absolute_difference_as_percent_of_the_mean_size": 1.7, "mean_absolute_difference_in_changes_between_members_as_percent_of_their_mean_size": 2.7}, "PBEsol against r²SCAN": {"on_each_member's_sign": {"agree": 5, "disagree": 0}, "on_each_pair's_order": {"agree": 9, "disagree": 0, "too_close_to_tell": 1}, "mean_difference": -0.09, "mean_absolute_difference_as_percent_of_the_mean_size": 6.4, "mean_absolute_difference_in_changes_between_members_as_percent_of_their_mean_size": 4.3}}}, {"quantity": "shift from the substrate's own line, of a surface atom that the species has changed, in eV", "methods_and_checks": ["Plane-wave PAW DFT in VASP 6.6.1, as the difference of total energies with and without a core hole, corrected on a surface for the hole's periodic images. Each functional takes the same structure, which r²SCAN+rVV10 in our DFT code relaxed, mostly from a learned potential's proposal. Each element's binding energies are tied to one measured line, so the functionals' agreement on their size shows little, and it's their changes between members that test them. The runs have a frozen core, and on our test molecules r²SCAN's 2p shifts of Al, Si, P and S were on average 6 to 7% larger than all-electron PySCF's, by up to 0.6 eV, and some metals' were off by as large a share or more. A small shift whose initial- and final-state parts nearly cancel can be off by a larger one. A member with unlike atoms of an element gives the sort that its note names. Unless the quantity names an element, that atom can be of another element from one member to the next, as the one that binds comes first. Outside metals each face has its own zero, its vacuum level, so a change of binding energy between faces includes that of their potentials, and spectra wouldn't show it as it stands. Members can differ in their site and coverage, and their own records have the known errors."], "members": [{"member": "bare MgO(100)", "note": "2p3/2 of surface Mg bonded to 5 O, and to O of the species", "r²SCAN": 0.6, "HSE06": 0.65, "PBEsol": 0.59}, {"member": "bare α-Al₂O₃(0001)", "note": "2p3/2 of surface Al bonded to 3 O, and to O of the species", "r²SCAN": 0.1, "HSE06": 0.16, "PBEsol": 0.21}, {"member": "bare anatase TiO₂(101)", "note": "2p3/2 of surface Ti bonded to 5 O, and to O of the species", "r²SCAN": 0.07, "HSE06": 0.05, "PBEsol": 0.07}, {"member": "bare monoclinic ZrO₂(-111)", "note": "3d5/2 of surface Zr bonded to 6 O, and to O of the species; its sort is unchecked against measurements", "r²SCAN": 0.08, "HSE06": 0.09, "PBEsol": 0.07}, {"member": "bare monoclinic HfO₂(-111)", "note": "4f7/2 of surface Hf bonded to 6 O, and to O of the species; its sort is unchecked against measurements", "r²SCAN": 0.09, "HSE06": 0.11, "PBEsol": 0.08}], "agreement": {"margin": 0.1, "all methods": {"on_each_member's_sign": {"agree": 1, "disagree": 0, "too_close_to_tell": 4}, "on_each_pair's_order": {"agree": 4, "disagree": 0, "too_close_to_tell": 6}}, "HSE06 against r²SCAN": {"on_each_member's_sign": {"agree": 1, "disagree": 0, "too_close_to_tell": 4}, "on_each_pair's_order": {"agree": 4, "disagree": 0, "too_close_to_tell": 6}, "mean_difference": 0.024, "mean_absolute_difference_as_percent_of_the_mean_size": 17.0, "mean_absolute_difference_in_changes_between_members_as_percent_of_their_mean_size": 18.5}, "PBEsol against r²SCAN": {"on_each_member's_sign": {"agree": 1, "disagree": 0, "too_close_to_tell": 4}, "on_each_pair's_order": {"agree": 4, "disagree": 0, "too_close_to_tell": 6}, "mean_difference": 0.016, "mean_absolute_difference_as_percent_of_the_mean_size": 14.9, "mean_absolute_difference_in_changes_between_members_as_percent_of_their_mean_size": 23.1}}}]}